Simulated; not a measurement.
{"formula": "MgO", "space_group": "Fm-3m", "property": "the elastic constants, and the bulk, shear and Young's moduli", "method": {"name": "small strains, starting from the crystal as relaxed in PBE", "program": "our DFT code", "run_in": "PBE", "as_run": ["Our DFT code strained the relaxed crystal, in PBE."], "in_general": "The cell is strained slightly along each independent direction, its atoms are relaxed, and the elastic constants are read from the stresses, in the ground state's own method and magnetic order. The moduli are Hill's means for a dense polycrystal at 0 K. They say how a perfect crystal gives at first, and nothing of when it yields or breaks. Our DFT code, VASP or ABINIT gives the forces and stresses, and our own scripts fit the constants to them. Outside our DFT code they also relax the atoms, and they correct VASP's stress for its cutoff."}, "notes": ["Our DFT code strained the relaxed crystal, in PBE."], "structure": {"cell": {"a": 4.254}, "sites": [["Mg", "4a", 0, 0, 0], ["O", "4b", 0.5, 0.5, 0.5]], "relaxed_in": "PBE", "starting_structure": "a measured one from the Crystallography Open Database"}, "values": {"bulk_modulus_in_GPa": 149, "shear_modulus_in_GPa": 117, "Young's_modulus_in_GPa": 279}, "notes_on_the_results": {"notes": ["Elastic constants in GPa (atoms relaxed under strains of about 1%): C₁₁ = 268, C₁₂ = 90.2, C₄₄ = 141.", "A polycrystal, by Hill's mean: bulk modulus 149 GPa, shear modulus 117 GPa, Young's modulus 279 GPa, Poisson's ratio 0.19."]}, "run_times": {"this_calculation": ["Our DFT code, PBE relaxation in a fixed cell for the elastic constants, 2 runs (2 atoms, 10×10×10 k-mesh, 1 step): 3 s each on 4 vCPUs (Intel Xeon)."]}}